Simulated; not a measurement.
{"formula": "SrRuSbO6", "space_group": "P312", "property": "band gap", "method": {"name": "HSE06, without phonons or spin–orbit coupling", "program": "dft", "known_error": "In our one test on a magnet of a 4d or 5d metal HSE06's gap was about 2 eV wider than the measured one, and in 44 magnetic insulators of 3d metals it missed by 0.7 eV on average."}, "notes": ["Whether the gap is direct is judged in the zone of the magnetic cell, which is twice as large as the crystal's primitive cell and folds its bands.", "Excitations within a partly filled d shell can absorb light far below this gap.", "Spin–orbit coupling, which is left out, may change this gap.", "The remaining notes are on the crystal's structure and ground state.", "The magnetic orders were compared without spin–orbit coupling, which is strong on Ru, and can change which is lowest.", "r²SCAN can choose the wrong magnetic order, or give one to a crystal that really has none."], "caution": "The crystal's structure or ground state is in some doubt; see the notes after the results.", "structure": {"cell": {"a": 5.244, "c": 5.373}, "sites": [["Sr", "1a", 0, 0, 0], ["Ru", "1d", "1/3", "2/3", 0.5], ["Sb", "1f", "2/3", "1/3", 0.5], ["O", "6l", 0.0053, 0.3781, 0.7024]], "relaxed_in": "r²SCAN", "starting_structure": "a calculated one from the Alexandria database"}, "values": {"band_gap_eV": 2.62, "gap_type": "indirect", "least_direct_gap_eV": 2.68, "band_gap_with_spin_orbit_eV": null}, "ground_state": {"method": "r²SCAN", "program": "dft", "energy_above_hull_meV_per_atom": 22, "band_gap_eV": 1.31, "band_gap_with_spin_orbit_eV": 1.3, "magnetic_order": "antiferromagnetic"}, "notes_on_the_results": {"notes": ["HSE06 with spin–orbit coupling isn't set up here for magnets. The change that the coupling makes in r²SCAN would leave a gap of 2.61 eV, but what it does to this partly filled shell there needn't hold in HSE06.", "The remaining notes are on the crystal's structure and ground state.", "A non-collinear magnetic order, of which none was calculated, is likely to be lower."]}, "run_times": {"this_property": ["HSE06 single point with band energies (18 atoms, 36 k-points, bands at 6 k-points, spin-polarised): 92 s on 16 vCPUs (AMD EPYC)."]}}